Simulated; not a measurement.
{"material": "amorphous P₀.₈La₀.₂O₂.₃ on 4H-SiC", "family": "amorphous insulators on GaN and silicon carbide", "design": {"channel": "4H-SiC", "host": "P", "guest": "La", "share": 0.2, "nitrogen": 0}, "what": "one cell of amorphous P₀.₈La₀.₂O₂.₃", "formula": "La6O69P24", "method": "Quenched from the melt with the learned potential PET-MAD, which also gave the vibrations, and relaxed with its cell in r²SCAN (our DFT code). The gap with vibrations is from one snapshot, so its difference from the gap at rest is noisy. A gap is at Γ. It passes over one filled level for every 20 anions, and up to as many empty ones that are spread over fewer than ten atoms. The optical permittivity is from r²SCAN in VASP.", "check_against_measurements": {"summary": "Barriers for holes were compared with 18 photoemission values from three groups, mostly of simple oxides on GaN. A change of insulator within one group's values was 0.63 eV off, against 1.03 eV for predicting no change, but among the metal oxides alone it was hardly better than predicting no change. Barriers for electrons failed the same check (1.6 eV off, no better than no change), and oxynitrides, the interface's own dipole and the other properties are unchecked.", "properties": {"barrier for holes": {"bar": "missed, with an error in a change of 0.63 eV, where 0.5 was allowed and predicting no change gives 1.03", "least_change_taken_as_resolved": "0.65 eV"}}, "failed": {"barrier for electrons": "an error in a change of 1.63 eV, against a bar of 0.50 and 1.60 for predicting no change"}}, "known_limit": "Against 12 measured cases on GaN and SiC, ten of this method's conduction edges were within about 0.8 eV, as often high as low. MgO's was about 3 eV too low, and that of an oxide of Al and Ti 1.5 eV too high. So a change in the barrier for electrons between insulators was no better than predicting none.", "caveats": ["By our own rule, a cell is partly crystallised if its cations' strongest Bragg peak is over half a perfect crystal's. Glassy ones have 0.15 to 0.4 of it, and some lie between.", "The hybrid's gaps of these glasses can miss those of real films by about 2 eV either way. Silica's is 9.9 eV against a measured 8.9 (Afanas'ev and Stesmans, 2000), and MgO's barriers on GaN are 2.3 eV for holes and 0.1 for electrons, against a measured 1.2 and 2.8 (Supardan and colleagues, 2019)."], "quench_ps": 14.1, "partly_crystallised": false, "density_g_cm3": 2.653, "optical_permittivity_zz": 2.234, "gap_ev": {"r2scan": 5.062, "hse06": 6.596, "dielectric_dependent_pbe0": 9.391, "dielectric_dependent_pbe0_with_vibrations": 9.193}, "cations": {"La": {"anions_around": 7.0, "median_bond_angstrom": 2.442}, "P": {"anions_around": 4.0, "median_bond_angstrom": 1.559}}, "largest_force_left_ev_angstrom": 0.033, "structure_from_learned_potential": {"lattice_angstrom": [[11.885, 0.0, 0.0], [0.0, 11.885, 0.0], [0.0, 0.0, 11.885]], "sites_fractional": [["O", 0.332, 0.2154, 0.3488], ["P", 0.0718, 0.727, 0.5405], ["P", 0.3105, 0.8207, 0.5799], ["O", 0.0075, 0.7885, 0.6285], ["O", 0.379, 0.8202, 0.457], ["O", 0.7779, 0.795, 0.392], ["O", 0.8811, 0.3434, 0.2431], ["La", 0.8962, 0.7137, 0.258], ["O", 0.842, 0.7981, 0.9735], ["O", 0.0642, 0.4973, 0.7659], ["P", 0.4619, 0.9071, 0.4049], ["O", 0.3442, 0.8642, 0.8837], ["O", 0.9125, 0.168, 0.3624], ["O", 0.533, 0.5541, 0.1012], ["O", 0.0652, 0.6117, 0.9472], ["P", 0.1606, 0.7802, 0.1335], ["O", 0.8002, 0.2585, 0.0021], ["O", 0.6403, 0.3431, 0.8814], ["P", 0.3584, 0.3026, 0.2653], ["O", 0.6128, 0.5943, 0.9074], ["O", 0.3338, 0.2516, 0.1383], ["P", 0.9769, 0.2629, 0.3077], ["O", 0.8572, 0.9874, 0.5834], ["O", 0.7639, 0.3728, 0.4219], ["P", 0.2509, 0.7805, 0.9019], ["O", 0.2044, 0.2274, 0.6922], ["O", 0.9044, 0.6328, 0.8046], ["O", 0.4624, 0.1149, 0.6501], ["P", 0.6353, 0.5675, 0.0277], ["O", 0.1366, 0.4421, 0.0579], ["P", 0.7353, 0.7894, 0.0439], ["O", 0.8591, 0.5408, 0.3383], ["O", 0.1765, 0.8256, 0.0107], ["O", 0.4669, 0.0173, 0.4593], ["O", 0.2889, 0.4208, 0.7394], ["O", 0.3164, 0.4196, 0.2601], ["O", 0.0704, 0.0571, 0.5603], ["P", 0.0439, 0.4932, 0.6303], ["O", 0.3773, 0.7477, 0.6556], ["O", 0.2386, 0.0033, 0.3492], ["O", 0.31, 0.0397, 0.1463], ["P", 0.9722, 0.0745, 0.6366], ["La", 0.9652, 0.8375, 0.8217], ["O", 0.253, 0.8495, 0.2028], ["O", 0.5737, 0.8396, 0.3919], ["P", 0.2427, 0.3377, 0.6458], ["P", 0.3838, 0.138, 0.0915], ["O", 0.4567, 0.5501, 0.751], ["P", 0.2983, 0.9604, 0.2508], ["O", 0.3213, 0.3243, 0.5492], ["O", 0.6684, 0.2915, 0.6703], ["P", 0.5979, 0.2825, 0.771], ["O", 0.5833, 0.1565, 0.8131], ["O", 0.687, 0.8646, 0.564], ["P", 0.7011, 0.3283, 0.0004], ["O", 0.7252, 0.6508, 0.0783], ["O", 0.5988, 0.2842, 0.0781], ["O", 0.1027, 0.6031, 0.5876], ["O", 0.4956, 0.3134, 0.2559], ["O", 0.7556, 0.8345, 0.1608], ["P", 0.7528, 0.9443, 0.6477], ["P", 0.8624, 0.4175, 0.3563], ["O", 0.1997, 0.7677, 0.5306], ["P", 0.5473, 0.0603, 0.7223], ["O", 0.4782, 0.3348, 0.7548], ["La", 0.501, 0.7512, 0.83], ["O", 0.9689, 0.5603, 0.135], ["P", 0.4086, 0.445, 0.7959], ["La", 0.7609, 0.1898, 0.4867], ["O", 0.6713, 0.0517, 0.6543], ["La", 0.3267, 0.5215, 0.0804], ["P", 0.698, 0.8823, 0.4284], ["P", 0.0345, 0.5118, 0.042], ["O", 0.6735, 0.1974, 0.2672], ["O", 0.3916, 0.1302, 0.9709], ["O", 0.9502, 0.4602, 0.9419], ["O", 0.9087, 0.1836, 0.6237], ["P", 0.9862, 0.5549, 0.8545], ["O", 0.9816, 0.024, 0.7531], ["O", 0.3092, 0.669, 0.9338], ["P", 0.5784, 0.2286, 0.1976], ["O", 0.4993, 0.1252, 0.1617], ["O", 0.7091, 0.0034, 0.4031], ["O", 0.7726, 0.884, 0.7542], ["O", 0.6268, 0.8162, 0.9836], ["La", 0.2777, 0.1174, 0.5296], ["O", 0.0829, 0.2444, 0.2492], ["O", 0.1332, 0.403, 0.5995], ["O", 0.3922, 0.4311, 0.9203], ["O", 0.979, 0.3661, 0.4039], ["O", 0.0471, 0.8138, 0.1724], ["O", 0.0263, 0.7212, 0.4245], ["O", 0.534, 0.9483, 0.7741], ["O", 0.1996, 0.6619, 0.1474], ["O", 0.2899, 0.9391, 0.613], ["O", 0.7122, 0.4539, 0.0376], ["O", 0.9275, 0.4759, 0.6001], ["O", 0.1601, 0.7759, 0.8134], ["O", 0.4235, 0.9201, 0.2769]]}, "structure_after_r2scan": {"lattice_angstrom": [[11.356, 0.425, 0.255], [0.425, 12.893, 0.377], [0.255, 0.377, 11.493]], "sites_fractional": [["O", 0.2778, 0.212, 0.3489], ["P", 0.1289, 0.7235, 0.5626], ["P", 0.3544, 0.8299, 0.5958], ["O", 0.0427, 0.7806, 0.6411], ["O", 0.421, 0.8324, 0.4649], ["O", 0.8279, 0.8266, 0.3996], ["O", 0.8479, 0.3552, 0.2235], ["La", 0.9344, 0.6803, 0.3177], ["O", 0.8558, 0.7656, 0.984], ["O", 0.0065, 0.4944, 0.735], ["P", 0.4832, 0.9217, 0.3944], ["O", 0.3689, 0.8304, 0.9343], ["O", 0.9175, 0.1939, 0.3496], ["O", 0.5366, 0.5389, 0.1087], ["O", 0.0494, 0.6231, 0.8923], ["P", 0.1702, 0.7808, 0.1569], ["O", 0.7953, 0.2523, 0.0044], ["O", 0.6392, 0.3334, 0.8657], ["P", 0.3104, 0.2913, 0.2575], ["O", 0.6027, 0.6007, 0.9039], ["O", 0.3042, 0.2445, 0.1296], ["P", 0.9644, 0.2848, 0.2768], ["O", 0.8707, 0.9694, 0.6049], ["O", 0.7468, 0.3723, 0.4245], ["P", 0.2621, 0.7707, 0.9181], ["O", 0.1595, 0.2359, 0.6758], ["O", 0.8604, 0.6466, 0.7797], ["O", 0.4531, 0.1097, 0.664], ["P", 0.6366, 0.5543, 0.0212], ["O", 0.1396, 0.4702, 0.0211], ["P", 0.7558, 0.7388, 0.0707], ["O", 0.8178, 0.5352, 0.3155], ["O", 0.1607, 0.8039, 0.0207], ["O", 0.4715, 0.0242, 0.4441], ["O", 0.2561, 0.3897, 0.7516], ["O", 0.2656, 0.4015, 0.2481], ["O", 0.0729, 0.05, 0.5797], ["P", 0.0557, 0.5185, 0.6031], ["O", 0.4443, 0.7824, 0.6763], ["O", 0.234, 0.9911, 0.3576], ["O", 0.3024, 0.0498, 0.1498], ["P", 0.963, 0.0595, 0.6555], ["La", 0.9805, 0.831, 0.8337], ["O", 0.2543, 0.8713, 0.1851], ["O", 0.6116, 0.8742, 0.3677], ["P", 0.2246, 0.3304, 0.6412], ["P", 0.3685, 0.1421, 0.0848], ["O", 0.4258, 0.5102, 0.712], ["P", 0.2959, 0.9613, 0.2494], ["O", 0.3235, 0.3094, 0.5554], ["O", 0.6533, 0.282, 0.6539], ["P", 0.5872, 0.274, 0.7663], ["O", 0.5869, 0.1575, 0.819], ["O", 0.6921, 0.8812, 0.562], ["P", 0.6937, 0.3247, 0.9915], ["O", 0.7401, 0.612, 0.0672], ["O", 0.581, 0.2978, 0.0767], ["O", 0.1453, 0.6034, 0.618], ["O", 0.4556, 0.2981, 0.2568], ["O", 0.7841, 0.7514, 0.1945], ["P", 0.7503, 0.9401, 0.6578], ["P", 0.8339, 0.4211, 0.3396], ["O", 0.262, 0.7487, 0.5741], ["P", 0.5436, 0.0664, 0.7448], ["O", 0.4568, 0.3137, 0.7654], ["La", 0.5555, 0.7837, 0.8506], ["O", 0.99, 0.5983, 0.1172], ["P", 0.3827, 0.4259, 0.7885], ["La", 0.7519, 0.1932, 0.4782], ["O", 0.6692, 0.0448, 0.6651], ["La", 0.3274, 0.5247, 0.0847], ["P", 0.7311, 0.9049, 0.4241], ["P", 0.0335, 0.5425, 0.0144], ["O", 0.6545, 0.2002, 0.2684], ["O", 0.3777, 0.1372, 0.96], ["O", 0.9288, 0.495, 0.9405], ["O", 0.885, 0.1574, 0.634], ["P", 0.9489, 0.5702, 0.8276], ["O", 0.9725, 0.0129, 0.7792], ["O", 0.2913, 0.655, 0.9381], ["P", 0.556, 0.2308, 0.1945], ["O", 0.492, 0.1348, 0.151], ["O", 0.7421, 0.0179, 0.4035], ["O", 0.7543, 0.8728, 0.7674], ["O", 0.6381, 0.7891, 0.032], ["La", 0.2678, 0.1127, 0.5407], ["O", 0.0667, 0.2724, 0.197], ["O", 0.1297, 0.417, 0.579], ["O", 0.3772, 0.4291, 0.919], ["O", 0.9678, 0.379, 0.3696], ["O", 0.0516, 0.8041, 0.2106], ["O", 0.1024, 0.722, 0.4378], ["O", 0.5312, 0.9723, 0.8221], ["O", 0.2371, 0.679, 0.1832], ["O", 0.2992, 0.9351, 0.6138], ["O", 0.7072, 0.4414, 0.009], ["O", 0.9647, 0.5506, 0.5195], ["O", 0.1905, 0.8039, 0.8138], ["O", 0.4313, 0.9234, 0.2681]]}, "run_times": ["r²SCAN and HSE06 on the channel's crystal in our DFT code (8 atoms): 8 s on 16 vCPUs (Intel Xeon).", "melt, quench and vibrations of the glass with PET-MAD, 6 runs (99 atoms): 812 to 2,364 s each on 4 vCPUs (AMD EPYC, Intel Xeon).", "r²SCAN relaxation of the glass in our DFT code, 6 runs (99 atoms): 220 to 445 s each on 16 vCPUs (AMD EPYC).", "levels of the glass in our DFT code, once with HSE06 and twice with dielectric-dependent PBE0, 6 runs (99 atoms): 234 to 857 s each on 16 vCPUs (AMD EPYC, Intel Xeon).", "melt and quench of the insulator on the channel with PET-MAD, 10 runs (279 atoms): 744 to 5,520 s each on 16 vCPUs (AMD EPYC, Intel Xeon).", "r²SCAN relaxation of the stack in our DFT code, 10 runs (375 atoms): 284 to 669 s each on 16 vCPUs (AMD EPYC, Intel Xeon)."]}